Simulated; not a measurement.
{"formula": "Mn2FeTa6O18", "space_group": "C2/m", "property": "orbital make-up of the electronic states", "method": {"name": "r²SCAN+U (U = 1.7 eV on Mn and 2.5 eV on Fe), with Löwdin's projections of the states", "program": "our DFT code", "known_error": "In our tests on eleven compounds of Cr to Ni, VASP's U, which acts on other orbitals than our DFT code's, gave the d states 1 to 9 points more of the valence edge, in one made the lowest empty state another band's, and moved the d states' centre up by up to 0.4 eV and the anion's p down by up to 0.6 in the five where those were compared, while another choice of orbitals often changes a share by 10 to 60% of itself."}, "notes": ["Our DFT code projects the states on free atoms' orbitals, made orthogonal by Löwdin's method, and our own script averages over energy, so counts and shares are approximate.", "A shell's centre is the mean energy of the middle 80% of its filled states, over all its element's atoms, and its marks are the means around their 10% and 90% points. Its count includes its share of the bonds, so a formally empty shell has one too.", "What a shell has below the lowest energy that is counted, as in the 2s bands of N, O and F, is left out, so its count can be short.", "Energies are from the valence-band top, and states are counted down to −12 eV. A shell may have gaps between its marks, so its centre is a mean and needn't be a level. Weight in a distant band can pull a mark far out, and the centre too.", "The U lowers the filled states of the shell that it acts on and raises the empty ones, so these figures depend on its size.", "The shares of the highest filled and the lowest empty state are means over any states that are degenerate with them. Those within 0.3 eV can differ, since a flatter band nearby can outweigh that state.", "The rest of the states lies in shells that aren't named, such as most elements' outer s, or in no orbital, as between the atoms. Most metals' empty p shells aren't projected on, so their neighbours' counts and shares take in part of that weight.", "These states are calculated without spin–orbit coupling, which would split Ta 5d.", "The remaining notes are on the crystal's structure and ground state.", "In our tests on oxides, the gap in r²SCAN with a U missed measured ones by 0.5 eV on average, and was about as often too wide as too narrow.", "r²SCAN+U can choose the wrong magnetic order, or give one to a crystal that really has none."], "caution": "The crystal's structure or ground state is in some doubt; see the notes after the results.", "values": {"filled_shells": {"Mn 3d": {"electrons_per_atom": 5.1, "centre_eV": -2.42, "lower_mark_eV": -5.2, "upper_mark_eV": -0.4}, "Fe 3d": {"electrons_per_atom": 6.1, "centre_eV": -3.27, "lower_mark_eV": -5.9, "upper_mark_eV": -0.2}, "Ta 5d": {"electrons_per_atom": 2.3, "centre_eV": -5.31, "lower_mark_eV": -6.8, "upper_mark_eV": -3.0}, "O 2p": {"electrons_per_atom": 5.0, "centre_eV": -3.98, "lower_mark_eV": -6.3, "upper_mark_eV": -1.9}}, "shares_within_0.3_eV_of_the_valence_band_top_percent": {"Fe 3d": 52, "Mn 3d": 23, "O 2p": 19, "Ta 5d": 4, "the rest": 3}, "shares_within_0.3_eV_of_the_conduction_band_bottom_percent": {"Ta 5d": 88, "O 2p": 8, "Fe 3d": 1, "Mn 3d": 1, "the rest": 1}, "shares_of_the_highest_filled_state_percent": {"Fe 3d": 85, "O 2p": 9, "Mn 3d": 3, "Ta 5d": 2, "the rest": 1}, "shares_of_the_lowest_empty_state_percent": {"Ta 5d": 91, "O 2p": 6, "Mn 3d": 1, "Fe 3d": 1, "the rest": 1}}, "structure": {"cell": {"a": 19.752, "b": 6.767, "c": 11.472, "beta": 124.06}, "sites": [["Mn", "2a", 0, 0, 0], ["Mn", "2c", 0, 0, 0.5], ["Mn", "4i", 0.333, 0, 0.6666], ["Fe", "4i", 0.3338, 0, 0.1669], ["Ta", "4i", 0.1112, 0, 0.3888], ["Ta", "4i", 0.1112, 0, 0.8898], ["Ta", "4i", 0.2237, 0, 0.2765], ["Ta", "4i", 0.2228, 0, 0.7785], ["Ta", "4i", 0.4437, 0, 0.0564], ["Ta", "4i", 0.4441, 0, 0.5564], ["O", "4g", 0, 0.3156, 0], ["O", "4i", 0.0082, 0, 0.1983], ["O", "4i", 0.1056, 0, 0.7113], ["O", "4i", 0.1295, 0, 0.0775], ["O", "4i", 0.2038, 0, 0.59], ["O", "4i", 0.2305, 0, 0.9611], ["O", "4i", 0.3252, 0, 0.4686], ["O", "4i", 0.3417, 0, 0.8651], ["O", "4i", 0.4373, 0, 0.3745], ["O", "4i", 0.4626, 0, 0.7437], ["O", "8j", 0.0605, 0.2072, 0.4394], ["O", "8j", 0.1064, 0.2925, 0.8935], ["O", "8j", 0.1671, 0.1846, 0.3333], ["O", "8j", 0.2266, 0.2926, 0.7734]], "relaxed_in": "r²SCAN+U (U = 1.7 eV on Mn and 2.5 eV on Fe)", "starting_structure": "a calculated one from the Materials Project"}, "ground_state": {"method": "r²SCAN+U", "program": "our DFT code", "energy_above_hull_meV_per_atom": 6, "magnetic_order": "antiferromagnetic"}, "notes_on_the_results": {"notes": ["The remaining notes are on the crystal's structure and ground state.", "The electrons with a U may settle in several states, and this is the lowest that a search found in this cell."]}, "run_times": {"this_property": ["Our DFT code, r²SCAN+U single point with density of states (108 atoms, 3×3×3 k-mesh, 180-point k-mesh for the density of states, spin-polarised): 18 min on 32 vCPUs (AMD EPYC)."]}}